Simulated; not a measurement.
{"what": "Modifying a surface, as before an etch: added O, on Ge(110), with one H on each top Ge atom", "coverage": "1 O atom in the cell, which is 0.7 per nm², or 1/6 for each (1×1) cell of the unreconstructed face", "series": "The coverage changes, through 1, 2, 6, 12, 24 and 36 in the cell.", "method": "Plane-wave PAW DFT in our DFT code, with a smooth cutoff centred on 570 eV, a Γ-centred 3×3 mesh, a dipole correction, and Gaussian smearing of 0.02 eV, extrapolated to zero. Slabs and gases were relaxed in r²SCAN+rVV10. RPBE, rev-vdW-DF2 and HSE06 are single points on the r²SCAN+rVV10 structures and lattice, and of those only rev-vdW-DF2 has dispersion. The cell keeps the untreated lattice, so a modified layer can be strained. Energies have no zero-point, thermal or spin–orbit terms, and none is a barrier. Each slab's energy had a search for lower electronic states, spin-polarised ones included (a lighter one in HSE06). Each gas is the lowest of a few shapes, in each functional's own lowest spin, which needn't be the measured ground state.", "starting_surface": "Ge₆₀H₂₄, over 135.8 Å². The slab was cut from the bulk crystal, with 5 atomic layers and an H-capped back. The lowest layer and its H are held.", "search": "Basin hopping with short anneals, on the learned potentials PET-MAD-XS and PET-MAD-S (1.6), which have no spin, tried 4,198 structures, with the added atoms on the surface, in its bonds and beneath it. The surface's own atoms could move, but none was added or lost. A structure didn't count if a molecule had come off, if two like added atoms had bonded, if one lay among the held atoms, or if it stood over 6 Å above the starting top. DFT calculated 2 of them and relaxed 2, with PET-MAD-S choosing the optimiser's steps. The lowest in this cell needn't be the real surface's form, nor one that it can reach.", "known_errors": "This kind's check against measurements passed for structures, and missed for energies and levels. In r²SCAN+rVV10, 25 bond lengths of adatoms on metals, Si and Ge were off by a mean 1.3% (0.03 Å), and the commonest site was right in all 30 layers, though for I on Ni(100) the lowest structure was a rebuilt one, and not the measured overlayer. It overbound H, O, Cl and I on metals by a mean 12% of the bond to the free atom (0.41 eV in 14 cases, against a mark of 8%), and by 28% in the four with a halogen. On those 14, rev-vdW-DF2 erred by 12% and RPBE by 5%. They take the lowest calculated coverage, which can be below the measured one. In r²SCAN+rVV10, eight changes of a work function, ionisation energy or electron affinity were off by a mean 38% (0.51 eV, against a mark of 25%), and 11 of 12 measured signs were right. The largest error was 87% (2.6 eV), for O on diamond, where the search found a rebuilt layer that the real surface needn't have. No binding energy was checked on a semiconductor. Against nine measured enthalpies of reactions among main-group gases, the bare electronic energies were off by a mean 2% (0.16 eV) in r²SCAN+rVV10, 8% in RPBE, 5% in rev-vdW-DF2 and 2% in HSE06. Against four of tungsten's fluorides, which also lack spin–orbit coupling, r²SCAN+rVV10 overbound by a mean 7% (0.9 eV). Removal energies haven't been checked against measurements, and aren't etch rates. They can jump by several eV between coverages, with how well the hole heals. Of about 1,600 whose remaining atoms another calculation also reached, a fifth were over 10% lower with the rest in its lowest known form. RPBE's removal energies can be far below the others'. In one test each on Si, TiN and HfO₂, relaxing the slabs in RPBE at its own volume raised them by 1, 5 and 19% (up to 0.65 eV), which closed under a fifth of that difference. A second search, twice as hard and from another seed, ended over 0.05 eV a cell above or below the first in 3 of 78 plain overlayers, and in 33 of 76 rebuilt layers. Those 33 differed by a median 3% of the mean reaction energy (0.04 eV), and four by over 10%. On the same structures and one k-point, VASP differed from our DFT code by a mean 0.7% in both 173 reaction energies (0.01 eV) and 100 removal energies (0.03 eV).", "lowest_structure_in_r²SCAN+rVV10": "The added atoms lie on the surface, and break none of its back bonds.", "reaction_energies_eV (negative is downhill)": [{"reaction": "1/2 O₂(g) → O(surface)", "mean_from_the_starting_surface": {"r²SCAN+rVV10": -2.55, "RPBE": -2.27, "rev-vdW-DF2": -2.52, "HSE06": -2.46}, "methods_on_its_sign": "they agree"}, {"reaction": "O(g) → O(surface)", "mean_from_the_starting_surface": {"r²SCAN+rVV10": -5.38, "RPBE": -5.16, "rev-vdW-DF2": -5.6, "HSE06": -5.17}, "methods_on_its_sign": "they agree"}, {"reaction": "H₂O(g) → O(surface) + H₂(g)", "mean_from_the_starting_surface": {"r²SCAN+rVV10": -0.06, "RPBE": 0.09, "rev-vdW-DF2": -0.1, "HSE06": 0.16}, "methods_on_its_sign": "they disagree, though the two with dispersion agree"}], "taking_off_an_atom": {"about": "The energy to take one atom of the surface into the gas, alone or with ligands from within 5 Å. PET-MAD-S ranked up to 12 unlike atoms that have enough within that reach, mostly with only their own and the nearest others, and DFT relaxed what the easiest of those left behind. That had no further search, so each value is an upper bound on its reaction's energy in this cell. A lone atom was taken from a modified site. Bonds and moves are net changes, since a like atom can drop into the hole. Only these products were tried.", "from_this_surface": [{"leaves_as": "Ge(g)", "its_unpaired_electrons_in_r²SCAN+rVV10": 2, "energy_eV": {"r²SCAN+rVV10": 6.3, "RPBE": 5.19, "rev-vdW-DF2": 5.64, "HSE06": 6.1}, "methods_on_the_sign": "they agree", "bonds_cut": {"Ge–Ge": 3, "Ge–O": 1}, "net_bonds_gained_by_the_rest": {"Ge–O": 1}, "atoms_tried": 1, "largest_move_of_the_rest_Å": 1.81, "with_the_rest_in_its_lowest_known_form": {"about": "Another calculation reached a lower structure of the remaining atoms, by taking GeO off the surface with added O (2 in the cell). Getting there from this one may take several hops, which weren't calculated.", "energy_eV": {"r²SCAN+rVV10": 5.08, "RPBE": 4.06, "rev-vdW-DF2": 4.61, "HSE06": 4.74}}}, {"leaves_as": "GeO(g)", "its_unpaired_electrons_in_r²SCAN+rVV10": 0, "energy_eV": {"r²SCAN+rVV10": 3.53, "RPBE": 2.33, "rev-vdW-DF2": 2.85, "HSE06": 3.3}, "methods_on_the_sign": "they agree", "bonds_cut": {"Ge–Ge": 3, "Ge–H": 1, "Ge–O": 1, "O–H": 1}, "net_bonds_gained_by_the_rest": {"Ge–Ge": 1, "Ge–H": 2}, "its_ligands": "It had none of its 1 ligand, and took 1 from other atoms.", "atoms_tried": 7, "largest_move_of_the_rest_Å": 2.08}], "from_the_starting_surface": [{"leaves_as": "GeH(g)", "its_unpaired_electrons_in_r²SCAN+rVV10": 1, "energy_eV": {"r²SCAN+rVV10": 5.27, "RPBE": 4.0, "rev-vdW-DF2": 4.51, "HSE06": 5.09}, "methods_on_the_sign": "they agree", "bonds_cut": {"Ge–Ge": 3}, "net_bonds_gained_by_the_rest": {"Ge–Ge": 2}, "its_ligands": "It had 1 of its 1 ligand already.", "atoms_tried": 2, "largest_move_of_the_rest_Å": 1.29, "doubts": ["Some of these results are doubtful; see the notes after them."], "notes_on_the_results": {"doubts": ["It has little or no gap in r²SCAN+rVV10, and the mesh was chosen for a slab with one."]}}]}, "the_modified_layer": {"about": "All in r²SCAN+rVV10, as means over each group. For the surface's own atoms, two numbers are the values before and after the modification. Bonds are judged by distance. A back bond joins two of the starting surface's atoms, other than H and terminal groups, and counts as broken once it's 25% longer or another atom has gone into it. ICOHP (more negative for a stronger covalent bond, and not a bond energy) and the bond order ICOBI come from our DFT code's own, still provisional projection, and compare only between bonds of the same elements. Bader's charges are left out where their basins are in doubt. Löwdin's depend on the projection, and show only trends.", "added_atoms": [{"atoms": "1 O, bonded to 1 Ge and 1 H", "height_over_those_Å": 0.72, "Bader_charge_e": -1.19, "Löwdin_charge_e": -0.72, "O–Ge": {"length_Å": 1.804, "ICOHP_eV": -6.95, "ICOBI": 0.8}, "O–H": {"length_Å": 0.964, "ICOHP_eV": -9.34, "ICOBI": 0.82}}], "lowest_and_highest_added_atom_over_the_starting_top_Å": [0.21, 0.21], "mean_distance_to_the_nearest_like_added_atom_Å": {"O": 11.31}, "the_surface's_atoms": [{"atoms": "1 Ge, bonded to 1 O of the added atoms", "rise_Å": -0.01, "Bader_charge_e": [0.31, 0.65], "change_of_Löwdin_charge_e": 0.43, "back_bonds_an_atom": {"before": 3.0, "kept": 3.0}, "kept_back_bonds": {"to": "Ge", "length_Å": [2.433, 2.439], "ICOHP_eV": [-5.32, -5.34], "ICOBI": [0.921, 0.876]}}], "broken_back_bonds_in_the_cell": 0}, "levels_eV": {"about": "The edges are the highest filled and lowest empty levels on the mesh, from the vacuum over the top face. The whole slab's are often states of its untreated back, so the upper half's take only levels with a third or more of their weight above about the starting slab's middle, and can jump by 1 eV or more as a level crosses that share. They are a thin slab's, which may be surface states, and aren't the bulk's ionisation energy or electron affinity.", "edges": {"r²SCAN+rVV10": {"before": {"whole_slab": [-4.43, -3.41], "upper_half": [-4.43, -3.41]}, "after": {"whole_slab": [-4.58, -3.56], "upper_half": [-4.58, -3.56]}}, "HSE06": {"before": {"whole_slab": [-4.59, -3.19], "upper_half": [-4.59, -3.19]}, "after": {"whole_slab": [-4.75, -3.35], "upper_half": [-4.75, -3.35]}}}, "rise_of_the_vacuum_level_over_the_held_atoms'_potential": {"r²SCAN+rVV10": 0.16, "RPBE": 0.15, "rev-vdW-DF2": 0.16, "HSE06": 0.17}}, "other_structures": {"others_that_r²SCAN+rVV10_relaxed_to_within_0.01_to_0.2_eV_a_cell": 0, "some_with_other_sites_or_bonds (which needn't be the next lowest)": [{"r²SCAN+rVV10_energy_above_this_one_eV_a_cell": 0.52, "added_atoms": "1 O bonded to 2 Ge, with at least one of those over 0.6 Å above it. Broken bonds of the surface's own: 1."}]}, "structure": {"about": "Relaxed in r²SCAN+rVV10, in Cartesian Å, and without its 48 deepest atoms.", "cell": [[12.0, 0.0, 0.0], [0.0, 11.313, 0.0], [0.0, 0.0, 30.0]], "added": ["O 10.12 6.07 12.65"], "others": ["H 9.40 5.43 12.70", "H 0.01 9.37 12.46", "H 7.99 9.37 12.45", "H 0.01 3.71 12.45", "H 2.01 6.18 12.45", "H 9.99 0.54 12.45", "H 4.00 9.36 12.45", "H 6.01 0.54 12.45", "H 4.00 3.70 12.45", "H 2.01 0.53 12.44", "H 6.00 6.19 12.44", "H 8.00 3.71 12.43", "Ge 0.01 8.47 11.21", "Ge 0.01 2.82 11.20", "Ge 2.00 7.08 11.20", "Ge 7.99 8.47 11.20", "Ge 4.00 8.47 11.19", "Ge 10.01 1.43 11.19", "Ge 6.00 1.43 11.19", "Ge 4.00 2.81 11.19", "Ge 2.00 1.43 11.19", "Ge 6.00 7.09 11.19", "Ge 8.00 2.81 11.18", "Ge 10.01 7.10 11.17", "Ge 12.00 9.90 9.22", "Ge 0.00 4.24 9.22", "Ge 10.00 11.31 9.22", "Ge 4.00 9.90 9.22", "Ge 2.00 5.66 9.22", "Ge 8.00 9.90 9.22", "Ge 2.00 11.31 9.22", "Ge 6.00 0.00 9.22", "Ge 4.00 4.24 9.22", "Ge 6.00 5.66 9.22", "Ge 8.00 4.25 9.21", "Ge 10.00 5.65 9.20"]}, "run_times": ["r²SCAN+rVV10 relaxation of the starting surface in our DFT code, with other functionals' single points (84 atoms): 1,181 s on 16 vCPUs (AMD EPYC).", "r²SCAN+rVV10 relaxations of a gas in our DFT code, with other functionals' single points, 7 runs (1 to 3 atoms): 29 to 800 s each on 8 vCPUs (AMD EPYC).", "relaxations with the treatment undone, on the learned potential PET-MAD-S (1.6): 32 s on 16 vCPUs (AMD EPYC).", "r²SCAN+rVV10 relaxations of the surfaces that products leave behind, in our DFT code, with other functionals' single points (82 atoms): 1,580 s on 16 vCPUs (AMD EPYC).", "HSE06 single points in our DFT code, from r²SCAN+rVV10's states, 2 runs (84 to 85 atoms): 108 to 145 s each on one H100.", "a look for atoms to remove, on the learned potential PET-MAD-S (1.6): 17 s on 16 vCPUs (Intel Xeon).", "basin hopping on the learned potentials PET-MAD-XS and PET-MAD-S (1.6), 2 runs (85 atoms): 804 to 1,161 s each on 16 vCPUs (AMD EPYC).", "r²SCAN+rVV10 relaxations of a coverage's candidates in our DFT code, with other functionals' single points (85 atoms): 2,571 s on 16 vCPUs (Intel Xeon 6975P-C).", "r²SCAN+rVV10 relaxations of the surfaces that products leave behind, in our DFT code, with other functionals' single points (84 atoms): 4,063 s on 32 vCPUs (Intel Xeon)."]}